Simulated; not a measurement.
{"formula": "CaLuAuTe3", "space_group": "P2_1/m", "property": "Mössbauer parameters", "of": {"nucleus": "197Au"}, "method": {"name": "r²SCAN+rVV10", "program": "dft", "known_error": "Those of linear gold(I) were 11 to 38% too small, and those of square-planar gold(III) up to 1.9 mm/s off, most of all where the measured one is near zero."}, "notes": ["Spin–orbit coupling is left out, which can move the gradients at and beside Lu, Au and Te. In our tests it moved some heavy elements' by next to nothing, and Bi's in Bi₂Se₃ by over half.", "The remaining notes are on the crystal's structure and ground state.", "Without spin–orbit coupling, a narrow gap in r²SCAN+rVV10 of a compound of Sb, Te, Hg or Tl can be too wide as well as too narrow."], "structure": {"cell": {"a": 8.249, "b": 4.216, "c": 10.079, "beta": 103.34}, "sites": [["Ca", "2e", 0.2105, 0.25, 0.2812], ["Lu", "2e", 0.681, 0.25, 0.1735], ["Au", "2e", 0.0921, 0.25, 0.5865], ["Te", "2e", 0.0704, 0.25, 0.855], ["Te", "2e", 0.5855, 0.25, 0.8589], ["Te", "2e", 0.7071, 0.25, 0.4741]], "relaxed_in": "r²SCAN+rVV10", "starting_structure": "a calculated one from the Open Quantum Materials Database"}, "values": {"sites": {"Au": {"isomer_shift_mm_per_s": null, "quadrupole_splitting_mm_per_s": 1.25, "Vzz_1e21_V_per_m2": 11.1, "asymmetry": 0.58, "Vzz_axis": "at 80° to its shortest bond (to Te)"}}}, "ground_state": {"method": "r²SCAN+rVV10", "program": "dft", "energy_above_hull_meV_per_atom": 34, "magnetic_order": "none"}, "notes_on_the_results": {"notes": ["The parameters are for atoms at rest. Velocities are for the γ ray of 77.3 keV. The splitting has the sign of eQVzz, for the ground level's tabulated quadrupole moment Q of +547 mb (Stone, IAEA, INDC(NDS)-0833, 2021).", "At Au the isomer shift comes out as −0.69 mm/s.", "By Löwdin's projections in the DFT code, Au's d orbitals hold 9.76 electrons, and dxy + dx²−y² − (dxz + dyz)/2 − dz² is −0.01, with z along the axis of Vzz. These counts move charge from anions to cations, so they compare only between sites with like neighbours, and to about 0.03 electron. A positive imbalance makes Vzz more positive, but uneven p orbitals, which aren't counted, often outweigh it.", "The isomer shift is against a source in Pt, from the density at the nucleus by a straight line that is fitted to the measured shifts of 12 sites. It misses those by nearly a fifth of their range, so the shift isn't given as a value."]}, "run_times": {"this_property": ["r²SCAN+rVV10 single point with electric field gradients (12 atoms, 120 k-points): 1.8 min on 4 vCPUs (Intel Xeon).", "r²SCAN+rVV10 single point (12 atoms, 120 k-points): 9 s on 16 vCPUs (AMD EPYC).", "Together these used 9.5 vCPU-minutes."]}}